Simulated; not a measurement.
{"formula": "ZnAs", "space_group": "Pbca", "property": "large polarons", "method": {"name": "r²SCAN, by Fröhlich's model and Feynman's solution of it, from the band masses, the Born charges and the vibrations at Γ", "program": "dft", "known_error": "In our tests on six simple semiconductors and halides, the electrons' coupling lay within 20% of the value that follows from measurements in five (listed by Devreese, arXiv:cond-mat/0004497) and was half of it in CuCl (whose measured phonon we took from memory), and holes, edges of d or f bands and compounds of Pb, Bi or Po weren't tested."}, "notes": ["Spin–orbit coupling is left out. Where an edge is made of the levels of As, other than s levels, it can change that carrier's mass severalfold, and the other values change with the mass.", "Masses are in electron masses, at the polar phonons' energy from each band edge, and α is the Fröhlich coupling. The model leaves out short-range forces, which can trap a carrier whatever its α.", "Here k is in the reciprocal vectors of the cell that is given."], "caution": "Some of these results are doubtful; see the notes after them.", "values": {"electron_frohlich_coupling": 0.197, "electron_polaron_binding_meV": 4.1, "electron_polaron_mass_m_e": 0.19, "hole_frohlich_coupling": 0.252, "hole_polaron_binding_meV": 5.2, "hole_polaron_mass_m_e": 0.29, "mean_longitudinal_polar_phonon_meV": 21}, "structure": {"cell": {"a": 5.676, "b": 7.24, "c": 7.563}, "sites": [["Zn", "8c", 0.0361, 0.1149, 0.1333], ["As", "8c", 0.1367, 0.5738, 0.8991]], "relaxed_in": "r²SCAN", "starting_structure": "a measured one from the Crystallography Open Database"}, "ground_state": {"method": "r²SCAN", "program": "dft", "energy_above_hull_meV_per_atom": 23, "magnetic_order": "none"}, "notes_on_the_results": {"notes": ["ε∞ is 16.49 and ε₀ is 23.0, and 1/ε∞ − 1/ε₀, as a mean over directions, is 0.0173. The longitudinal polar modes that screen most lie between 10 and 30 meV. One mean stands for them only roughly.", "Electrons, at a point near k = (0.28, 0.24, 0.12): the conductivity mass is 0.19, and α uses ⟨√m⟩² = 0.19. Summed over the polar modes, α is 0.20, and with a mean phonon of 21 meV the length √(ħ/2mω) is 31.3 Å. The polaron is bound by 4.1 meV, and its mass is 0.19. Another valley at a point near k = (0, 0, 0.38), 0.08 eV further from the gap, is left out.", "Holes, at a point near k = (0.45, 0, 0): the conductivity mass is 0.28, and α uses ⟨√m⟩² = 0.31. Summed over the polar modes, α is 0.25, and with a mean phonon of 21 meV the length √(ħ/2mω) is 24.7 Å. The polaron is bound by 5.2 meV, and its mass is 0.29. With the band's anisotropy, the coupling is taken to add to the polaron's mass as α = 0.28 would in a round band. By direction and band, the masses run from about 0.16 to 0.72 or more, so one mass stands for them only roughly.", "With so narrow a calculated gap, ε∞ and a light band's mass can be far off, and the polarons' values with them.", "The remaining notes are on the crystal's structure and ground state.", "At its size, the gap in r²SCAN is typically 20 to 40% too narrow, by our tests, and can be under half the real one."]}, "run_times": {"this_property": ["r²SCAN DFPT Γ-point phonons, permittivity and Born charges with their ground state (16 atoms, 72 k-points, 336-point k-mesh for the density and further k-points of its own for the field's response): 9 s on one H100 GPU.", "r²SCAN single point with band energies, 2 runs (16 atoms, 72 k-points): 17 s (bands at 99 k-points) and 23 s (bands at 393 k-points) on 16 vCPUs (AMD EPYC).", "r²SCAN single point with band energies, 4 runs (16 atoms, 72 k-points): from 8 s (bands at 1 k-point) to 10 s (bands at 7 k-points) on 4 vCPUs (AMD EPYC), summing to 37 s.", "Together these used 13 vCPU-minutes and 9 s of an H100."]}}